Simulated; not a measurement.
{"film": "amorphous In–Ga–Zn oxide (In:Ga:Zn = 10:1:1)", "defect": "an oxygen vacancy", "method": "Plane-wave PAW DFT in VASP 6.6.1, with the potentials In_d, Ga_d_GW, Zn, O and H, at 450 eV, in a periodic amorphous cell of about 72 metal atoms, made self-consistent at the one k-point (¼, ¼, ¼). Each run begins with a rough one in PBEsol, which in a charged cell gives a BRMIX warning, as it starts from neutral atoms. Every run is a single point at a structure that r²SCAN relaxed in our DFT code, in a cell that a learned potential had quenched. A defect's structure is a minimum from a search about one site. It needn't be the lowest there, nor its charge the stable one. The cell has one defect for about 100 O, and a uniform background cancels any charge. Its O are matched to the perfect film's by the least movement, which also names any vacant site, and a distance from the defect is from the nearest of that site and its H. r²SCAN and LAK are meta-GGAs, and HSE06 is a screened hybrid. A quadrupole coupling, as NMR sees it, is C_Q = eQV_zz/h, where V_zz is the largest principal value in size of the electric field gradient at the nucleus, with the atoms at rest and no spin. η is that tensor's asymmetry, from 0 to 1, and near 1 the sign of C_Q means little. Q is 2.85783 for ²H, −25.58 for ¹⁷O, 772 for ¹¹⁵In, 107 for ⁷¹Ga and 122 for ⁶⁷Zn, in mb (Pyykkö, Mol. Phys. 116, 1328, 2018), the last good to 8%. The cores are frozen, so their polarisation is left out. The atoms described are any H, any hydroxyl's O, the nearest metal to any H on metal and, where electrons are trapped, the nearby metal or pair of metals whose spheres gain most s electrons in r²SCAN. Beside an H, those must also match the metals that hold the electrons in our DFT code. If that leaves no O or no metal, the most changed one is added, which is that within 4 Å whose 1s level the defect moves most, up or down. In, Ga and Zn count as bonded to O within 2.65, 2.35 and 2.5 Å, and to H within 2.45, 2.2 and 2.25, and H to O within 1.3.", "film's_making": "The film is modelled by 7 cubic, periodic and stoichiometric cells of 177 atoms, with no surface and no hydrogen of their own. A learned potential cooled each from a melt, at 30 K/ps from 1,900 to 700 K, at no pressure. Most compositions were cooled more slowly, but those like this one then tend to crystallise. 1 more of this film's cells was dropped for beginning to crystallise. r²SCAN relaxed the cells to zero pressure, though a cube keeps a shear stress of about 1 GPa, and aged them: it put a vacancy (neutral, and +2) or a proton at each O, or a hydride beside each metal atom, relaxed, undid that and relaxed again, and kept any form that was over 0.04 eV lower with no O–O or metal–metal bond. A wider search can still find lower ones. A sputtered or ALD film isn't made so, and its structure may differ.", "known_errors": "Against PySCF's r²SCAN with all electrons in 11 small molecules, the gradients at In, Ga and Zn were on average 10 to 12% too small with the usual potentials, and 2 to 4% with semicore ones, which free the next s and p shells. With either they were about 4% too small at O, and 3% too large at H. In four cells of amorphous InGaZnO₄, semicore potentials raised In's by 10%, Ga's by 9% and Zn's by 4%. No value here is corrected for that. In five defects' cells with the usual potentials, a cutoff of 600 eV or four k-points moved an element's in r²SCAN by under 1% on average. No larger cell was tried, and no second code has repeated a film.", "lab_check": "Against seven measured couplings of Zn, Ga and O in crystalline oxides and hydroxides, r²SCAN's median miss was 20%, which misses our bar of 15%, LAK's 20% and HSE06's 18%. r²SCAN's were 20 to 26% too small at three Ga, 43% at the one Zn, and up to 17% too large at three O. With semicore potentials, which we tried afterwards, its median miss was 18%. We found none at In or H, or in a film.", "series": "Quadrupole couplings: oxygen vacancies in amorphous In–Ga–Zn oxide (In:Ga:Zn = 10:1:1)", "cell": {"name": "cell 1, site 161", "atoms_with_no_defect": "In60 Ga6 Zn6 O105", "side_Å": 13.34, "film's_density_g/cm³": 6.57}, "charge": "0", "metals_about_the_vacant_site_in_the_perfect_film": "In3", "atoms_within_4_Å_of_the_defect_or_described_below,_by_their_numbers_in_this_cell,_xyz_in_Å": "the vacant site: 0.00 0.00 0.00; In 4: -1.33 0.65 -0.80; In 29: 0.10 0.97 1.81; In 27: 0.48 -1.93 -0.65; O 111: 2.00 0.83 0.92; O 102: 1.54 -0.66 -2.10; O 169: -2.87 0.08 0.74; O 126: -1.13 -2.60 0.85; O 175: -0.75 2.86 -0.41; O 78: -0.69 -0.58 2.94; In 7: 2.92 0.40 -0.90; O 114: -1.05 -2.58 -1.93; O 110: -1.11 1.63 -2.76; O 135: 1.97 2.10 -2.02; O 174: -2.91 -0.33 -1.98; O 106: -1.49 2.18 2.43; O 72: 1.51 -3.18 0.72; In 21: -2.42 -1.59 2.22; In 32: 0.72 1.03 -3.51; O 122: 1.25 2.40 2.86", "about_this_form": ["In r²SCAN this form's highest filled level lies 0.3 to 0.7 eV under the conduction edge. "], "nuclei": [{"nucleus": "¹⁷O of atom 111", "is": "the most changed O within 4 Å", "neighbours_(and_how_many_O_each_metal_has)": "Ga at 1.87 Å (4 O), In at 2.09 Å (5 O), In at 2.10 Å (4 O)", "from_the_defect_Å": 2.35, "in_the_perfect_film": "Ga at 1.84 Å (4 O), In at 2.08 Å (5 O), In at 2.13 Å (5 O)", "moved_from_there_Å": 0.52, "in_the_perfect_film_in_r²SCAN": {"C_Q_MHz": 3.3, "η": 0.62}, "C_Q_MHz": {"r²SCAN": 4.3, "LAK": 3.81, "HSE06": 4.55}, "η": {"r²SCAN": 0.06, "LAK": 0.09, "HSE06": 0.12}}, {"nucleus": "¹¹⁵In of atom 4", "is": "a metal with a share of the trapped electrons", "neighbours": "O at 2.20, 2.20, 2.25 and 2.31 Å; nearest metal In at 2.99 Å", "from_the_defect_Å": 1.68, "in_the_perfect_film": "O at 2.06, 2.16, 2.17, 2.17 and 2.18 Å; nearest metal In at 3.22 Å", "moved_from_there_Å": 0.44, "s_electrons_gained_in_r²SCAN": 0.14, "in_the_perfect_film_in_r²SCAN": {"C_Q_MHz": 207, "η": 0.2}, "C_Q_MHz": {"r²SCAN": 240, "LAK": 238, "HSE06": 254}, "η": {"r²SCAN": 0.68, "LAK": 0.78, "HSE06": 0.7}}, {"nucleus": "¹¹⁵In of atom 27", "is": "a metal with a share of the trapped electrons", "neighbours": "O at 2.10, 2.12, 2.20, 2.30 and 2.39 Å; nearest metal In at 3.15 Å", "from_the_defect_Å": 2.09, "in_the_perfect_film": "O at 2.09, 2.10, 2.13, 2.25, 2.31 and 2.42 Å; nearest metal In at 3.28 Å", "moved_from_there_Å": 0.02, "s_electrons_gained_in_r²SCAN": 0.05, "in_the_perfect_film_in_r²SCAN": {"C_Q_MHz": 115, "η": 0.6}, "C_Q_MHz": {"r²SCAN": -162, "LAK": -156, "HSE06": -169}, "η": {"r²SCAN": 0.94, "LAK": 0.88, "HSE06": 0.94}}], "other_atoms_within_4_Å": {"columns": "the atom (and its neighbours), its distance from the defect in Å, C_Q in MHz in the perfect film in r²SCAN, the same here in r²SCAN, LAK and HSE06, and η here in r²SCAN", "rows": ["In 29 (4 O, was 5 O) 2.05 253 237 232 251 0.82", "O 102 (In4) 2.69 2.63 2.85 2.62 2.99 0.27", "O 169 (In4) 2.96 1.83 -1.36 -1.24 -1.50 0.96", "O 126 (In4) 2.96 2.37 1.89 -1.80 2.05 0.93", "O 175 (In4) 2.98 1.70 -1.46 -1.38 -1.44 0.82", "O 78 (In2Ga) 3.07 4.94 5.03 4.72 5.22 0.53", "In 7 (5 O) 3.08 -201 -191 -190 -203 0.97", "O 114 (In4) 3.39 -2.72 -2.66 -2.43 -2.82 0.23", "O 110 (In4) 3.39 -2.13 -1.77 1.69 -1.90 0.98", "O 135 (In4, was In3) 3.52 4.21 3.23 3.07 3.38 0.55", "O 174 (In4) 3.53 3.55 2.85 2.57 3.04 0.35", "O 106 (In3) 3.59 4.36 3.81 3.57 3.98 0.36", "O 72 (In3Zn) 3.60 3.50 3.76 3.45 4.01 0.34", "In 21 (6 O) 3.64 -121 -124 -122 -132 0.55", "In 32 (6 O, was 5 O) 3.73 231 255 254 267 0.78", "O 122 (In2Ga) 3.94 4.66 4.56 4.16 4.84 0.54"]}, "run_times": ["r²SCAN ground state, with core levels and field gradients, in VASP, 2 runs (176 to 177 atoms): 693 to 722 s each on 16 vCPUs (AMD EPYC, Intel Xeon).", "LAK ground state, with core levels and field gradients, in VASP (176 atoms): 582 s on 16 vCPUs (AMD EPYC).", "HSE06 ground state, with core levels and field gradients, in VASP (176 atoms): 3,361 s on 16 vCPUs (AMD EPYC)."]}